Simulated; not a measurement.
{"formula": "BaSr9Ca4", "space_group": "P6_3/mmc", "property": "altermagnetism and spin splitting", "method": {"name": "r²SCAN", "program": "dft", "known_error": "Its classing of a given order agreed with a second analysis for all 137 antiferromagnets in our tests, so it is as sure as the calculated order and structure."}, "notes": ["In the calculated order, spins are opposed in all of the Ba–Ba pairs at 9.22 Å and in none at 12.00 Å. The real crystal's pattern can be another.", "The remaining notes are on the crystal's structure and ground state.", "r²SCAN can give a metal moments that are too large, or that the real one lacks, and can choose the wrong order."], "structure": {"cell": {"a": 11.996, "c": 12.166}, "sites": [["Ba", "2c", "1/3", "2/3", 0.25], ["Sr", "6h", 0.5422, 0.0844, 0.25], ["Sr", "12k", 0.1971, 0.3942, 0.0467], ["Ca", "2a", 0, 0, 0], ["Ca", "6h", 0.8918, 0.7836, 0.25]], "relaxed_in": "r²SCAN", "starting_structure": "a calculated one from the Alexandria database"}, "values": {"is_altermagnet": false}, "ground_state": {"method": "r²SCAN", "program": "dft", "energy_above_hull_meV_per_atom": 73, "magnetic_order": "antiferromagnetic"}, "notes_on_the_results": {"notes": ["It isn't an altermagnet, since an inversion takes one spin's atoms to the other's, which makes the two spins' bands the same at every k-point. None of the orders that were searched is one."]}}